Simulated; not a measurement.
{"formula": "Y5Ir2In", "space_group": "I4/mcm", "property": "plasma frequency and Fermi velocity", "method": {"name": "r²SCAN", "program": "The DFT code and BoltzTraP2 26.3.1", "known_error": "In our tests on 28 metals, its plasma frequencies missed the measured ones by 13% in the median and were mostly too high, most of all in the magnets Fe and FeSn, at 1.7 and 2.6 times the measured."}, "notes": ["BoltzTraP2 interpolated the bands from 851 irreducible k-points. The sums over the Fermi surface are at 300 K, without spin–orbit coupling. The plasma frequency is Drude's, unscreened. All electrons are taken to have one mean free path λ, which isn't calculated. Correlations that make electrons heavier are left out.", "These are the figures of the magnetic order that is given, and can change much with that order."], "caution": "The crystal's structure or ground state is in some doubt; see the notes after the results.", "values": {"plasma_frequency_eV": 2.31, "rms_fermi_velocity_1e5_m_per_s": 2.43, "resistivity_times_mean_free_path_1e-16_ohm_m2": 24.7, "spin_polarisation_of_current_percent": -7}, "structure": {"cell": {"a": 7.781, "c": 13.573}, "sites": [["Y", "4c", 0, 0, 0], ["Y", "16l", 0.1586, 0.6586, 0.1332], ["Ir", "8h", 0.3589, 0.8589, 0], ["In", "4a", 0, 0, 0.25]], "relaxed_in": "r²SCAN", "starting_structure": "a calculated one from the Alexandria database"}, "ground_state": {"method": "r²SCAN", "program": "dft", "energy_above_hull_meV_per_atom": 9, "magnetic_order": "ferromagnetic", "kind_of_order_is_decided_in_this_method": false}, "notes_on_the_results": {"notes": ["The resistivity times λ is 25.4 × 10⁻¹⁶ Ω m² in the ab plane and 23.5 along c, with a harmonic mean of 24.7.", "The mean plasma frequency is 1.58 eV for the majority spin and 1.69 eV for the minority spin, which add in squares. In these sums the two spins have 0.51 and 0.37 states per eV and atom, with root-mean-square velocities of 2.18 and 2.74 × 10⁵ m/s. With one relaxation time, the current's spin polarisation is 7%, in favour of the minority spin.", "The remaining notes are on the crystal's structure and ground state.", "The magnetic order is undecided, since the lowest states are too close to rank with confidence. DFT often gives a metal weak moments that the real one lacks, so this one's may not be real."]}, "run_times": {"this_property": ["r²SCAN single point with band energies, 10 runs (16 atoms, 245 k-points, spin-polarised): from 33 s (bands at 66 k-points) to 3.1 min (bands at 320 k-points) on 16 vCPUs (AMD EPYC), summing to 17 min.", "BoltzTraP2, band interpolation and Boltzmann transport, 5 runs (16 atoms, 19 bands): from 3 s (27 irreducible k-points) to 10 s (851 irreducible k-points) on 4 vCPUs (AMD EPYC), summing to 25 s.", "Together these used 4.6 vCPU-hours."]}}